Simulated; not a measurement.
{"formula": "AgGe2AsSe6", "space_group": "C2/c", "property": "refractive index and optical absorption", "method": {"name": "r²SCAN+rVV10 by independent particles, moved to HSE06's gap, without excitons, local fields, phonons or spin–orbit coupling", "program": "dft", "known_error": "In our tests on 54 crystals with direct gaps over 1.2 eV, it missed the refractive index measured below the gap by 3% on average, while Abbe numbers were about a quarter too high, and absorption near the edge was often only half the measured."}, "notes": ["Local fields, which are strong in a molecule or a molecular ion, would lower the index most along its bonds, and can halve the birefringence.", "The onsets share the error of HSE06's gap. In our tests on 80 compounds of Cu or Ag, HSE06 missed the measured gap by 0.35 eV on average, and was usually too narrow.", "Coordinates of k are in the reciprocal axes of the conventional cell.", "The remaining notes are on the crystal's structure and ground state.", "r²SCAN+rVV10 puts Cu's and Ag's filled d levels too high, so such a compound's gap is typically 0.6 to 1.1 eV too narrow, and can close."], "structure": {"cell": {"a": 13.28, "b": 11.131, "c": 7.189, "beta": 109.12}, "sites": [["Ag", "4e", 0, 0.2207, 0.25], ["Ge", "8f", 0.2155, 0.4075, 0.1955], ["As", "4e", 0, 0.766, 0.25], ["Se", "8f", 0.0993, 0.0923, 0.6166], ["Se", "8f", 0.1343, 0.4442, 0.448], ["Se", "8f", 0.1524, 0.2099, 0.1102]], "relaxed_in": "r²SCAN+rVV10", "starting_structure": "a calculated one from the Alexandria database"}, "values": {"refractive_index_at_long_wavelengths": 3.2, "electronic_permittivity": 10.2, "refractive_index_at_589_nm": 3.99, "refractive_index_at_589_nm_by_polarisation": {"along b": 3.6, "at 34° from a": 3.68, "at 53° from c": 4.63}, "birefringence_at_long_wavelengths": 0.463, "birefringence_at_589_nm": 1.026, "abbe_number": null, "onset_of_direct_absorption_at_1_per_μm_eV": 1.68, "onset_above_band_gap_eV": 0.2, "onset_of_direct_absorption_at_10_per_μm_eV": 1.93, "direct_absorption_at_589_nm_per_μm": 18, "efficiency_of_an_ideal_solar_cell_0.5_μm_thick_by_direct_absorption_percent": 25.2}, "ground_state": {"method": "r²SCAN+rVV10", "program": "dft", "energy_above_hull_meV_per_atom": 71, "magnetic_order": "none"}, "notes_on_the_results": {"notes": ["Every transition is moved up by 0.51 eV, which makes the least direct gap 1.63 eV, as in HSE06. The band gap in HSE06 is 1.48 eV, and without phonons nothing is absorbed between the two.", "The transition across r²SCAN+rVV10's least direct gap, at a point near k = (0.83, 0, 0), is weak: its Kane energy 2|p|²/m is 0.15 eV, as a mean over polarisations. The first transition at that point whose mean Kane energy is 1 eV or more lies 0.37 eV higher.", "Some polarisation reaches 1 per μm at 1.63 eV, and at 1.81 eV all of them do, a spread of 0.18 eV.", "Up to 9 eV, the mean ε₂, smoothed, has a peak of 12 at 4.0 eV.", "Light of 589 nm lies above the direct gap, so the index there is the real part of a complex one, which we haven't tested and which can change fast with the wavelength. The mean index doesn't rise from 656 nm to 486, where it is 4.04 and 3.62, so it has no Abbe number.", "Sunlight (AM1.5G) offers 29.8 mA/cm² above the band gap of 1.48 eV, of which a film 500 nm thick on a mirror, with no reflection at its front, absorbs 23.3. With only the radiative loss of a perfect absorber with that gap, a film's efficiency would be 25.2%."]}, "run_times": {"this_property": ["HSE06 single point with band energies (20 atoms, 36 k-points, bands at 7 k-points): 5.3 min on 32 vCPUs (Intel Xeon).", "r²SCAN+rVV10 single point with independent-particle optics, 2 runs (20 atoms, 75 k-points): 26 s (1 k-point for the optics, 30 empty bands) and 8.9 min (92 empty bands) on 16 vCPUs (AMD EPYC).", "Together these used 5.3 vCPU-hours."]}}